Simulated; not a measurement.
{"formula": "Sc4BiP3", "space_group": "P6_3/mmc", "property": "electric field gradients and quadrupole couplings", "method": {"name": "r²SCAN", "program": "dft", "known_error": "In our tests on 74 crystals, 83 quadrupole couplings of various elements lay typically 10% from the measured ones, and within 25% four times in five, though small ones can be far off."}, "notes": ["The gradients are for atoms at rest. Vzz is the tensor's principal value of largest size. A coupling is the size of eQVzz/h, for the isotope's tabulated quadrupole moment Q (Stone, IAEA, INDC(NDS)-0833, 2021, and for Bi arXiv:2503.19488). A site's number counts its element's sites in the structure's order. The gradients are calculated with harder PAW data than usual, which can change the gradients at elements other than Bi by about a tenth.", "Spin–orbit coupling is left out, which can move the gradients at and beside Bi. In our tests it moved some heavy elements' by next to nothing, and Bi's in Bi₂Se₃ by over half."], "caution": "Some of these results are doubtful; see the notes after them.", "values": {"sites": {"Sc1": {"Vzz_1e21_V_per_m2": -0.22, "asymmetry": 0.0, "isotope": "45Sc", "quadrupole_coupling_size_MHz": 1.16, "highest_NQR_line_MHz": 0.249}, "Sc2": {"Vzz_1e21_V_per_m2": -0.04}, "Bi": {"Vzz_1e21_V_per_m2": -41.1, "asymmetry": 0.0, "Vzz_axis": "along c", "isotope": "209Bi", "quadrupole_coupling_size_MHz": 419, "highest_NQR_line_MHz": 69.9}, "P1": {"Vzz_1e21_V_per_m2": 0.21, "asymmetry": 0.0}, "P2": {"Vzz_1e21_V_per_m2": 0.19, "asymmetry": 0.0}}}, "structure": {"cell": {"a": 3.81, "c": 26.196}, "sites": [["Sc", "4e", 0, 0, 0.1696], ["Sc", "4f", "1/3", "2/3", 0.0567], ["Bi", "2c", "1/3", "2/3", 0.25], ["P", "2a", 0, 0, 0], ["P", "4f", "1/3", "2/3", 0.6167]], "relaxed_in": "r²SCAN", "starting_structure": "a guess, made by putting other elements into another crystal's structure, and relaxing or resizing it with learned potentials"}, "ground_state": {"method": "r²SCAN", "program": "dft", "energy_above_hull_meV_per_atom": 0, "magnetic_order": "none"}, "notes_on_the_results": {"notes": ["By Löwdin's projections, Bi's p orbital along the axis of Vzz holds 1.40 electrons, and the two across it 1.21 each on average. These counts move charge from anions to cations, so they compare only between sites with like neighbours, and to about 0.03 electron. In our tests an imbalance of under 0.2 electron followed the gradient poorly.", "At Sc1, Sc2, P1 and P2, a coarser mesh of k-points may change the gradient by up to a quarter, or by 0.04 × 10²¹ V/m² where it is small.", "At Sc2 the asymmetry comes out as 0.00, and 45Sc's coupling and highest NQR line as 0.199 and 0.043 MHz. Only Vzz is given as a value, and it shows only that the gradient is near zero, since in a metal so small a one may be mostly the k-mesh's noise."]}, "run_times": {"this_property": ["r²SCAN single point with electric field gradients (16 atoms, 867 k-points, 800 eV cutoff): 26 s on 16 vCPUs (AMD EPYC).", "r²SCAN single point with electric field gradients (16 atoms, 338 k-points, 800 eV cutoff): 74 s on 4 vCPUs (AMD EPYC).", "r²SCAN single point (16 atoms, 338 k-points): 39 s on 4 vCPUs (AMD EPYC).", "Together these used 14 vCPU-minutes."]}}